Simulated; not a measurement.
{"fragment": "IrO(acac)", "formula": "IrC5H7O3", "abbreviations": {"acac": "acetylacetonate, C5H7O2"}, "face": "Ir(211)", "about": "Part of a network of reactions for the thermal atomic layer deposition of Ir on itself. The slab was cut from the crystal at rev-vdW-DF2's lattice (a = 3.859 Å), and is 8.5 Å thick, with its lowest 50% of atoms held. It has (111) terraces three atoms wide, between (100) steps. In rev-vdW-DF2's tests of this slab with Cl, CO and an adatom, a finer k-mesh than the energies' moved an energy of adsorption by up to 0.008 eV (0.4%), a wider cell (where the site was the same) by 0.009 eV (0.5%), and more held layers by 0.02 eV (1.2%), where the percentages are of those energies' mean size.", "method": "Plane-wave PAW DFT. rev-vdW-DF2 made the structures and vibrations, from starts that learned potentials proposed, and r²SCAN+rVV10, optB88-vdW and RPBE are single points on those structures. optB88-vdW is close kin to rev-vdW-DF2, so their agreement shows little, and RPBE has no dispersion, so it binds large fragments too weakly. A star marks what is adsorbed. Each fragment is alone in its cell on a clean face, where a film that grows is crowded and rough. Energies are electronic, with no zero-point energy unless they say so. The slab is Ir72, with its lowest 36 atoms held, in a cell of 1.09 nm² by 25 Å, with a dipole correction. Its k-mesh is 2×2 shifted for structures and 3×3 shifted for energies, which are extrapolated from a Gaussian smearing of 0.2 eV. Each energy had a search for lower electronic states. rev-vdW-DF2's also tested for a magnet, and the other methods have spin only where it found one. Free molecules and solids were relaxed in rev-vdW-DF2 too, in cells and meshes of their own, and each method has one cutoff for them and the slab. Atoms count as bonded within 1.22 times the sum of their covalent radii plus 0.1 Å, and hollows of different stacking aren't told apart. Wavenumbers are with the slab held still, so by the reduced mass the stretch of a bond to one of its atoms is too low, by up to about half where that atom is much the lighter.", "search": "The learned potential PET-MAD relaxed 112 starts, which were made by docking it at random sites. It then tried 96 changes to the lowest. Another learned potential relaxed 144 more starts. DFT relaxed 6 of the proposed structures. Its state came from none of those searches' starts, but from a second search or a saddle's descent.", "known_errors": ["Against 9 binding energies of H, O and small molecules on Ru, Rh and Ir, derived from measurements, the mean absolute error was 0.33 eV (29% of the mean size) in rev-vdW-DF2, 0.49 (43%) in r²SCAN+rVV10, 0.33 (29%) in optB88-vdW and 0.29 (25%) in RPBE. In rev-vdW-DF2, all of them were too strong. RPBE's error is mostly that of NH₃ and two alkanes, which it binds too weakly or not at all. In rev-vdW-DF2, 7 differences between them of over 0.2 eV (0.61 on average) were 25% off, and 100% had the right sign. So rev-vdW-DF2 missed our pass mark (0.2 eV and 25%, with differences under 50% off and 85% right in sign). Trends between faces are barely tested. No measured case had a halogen, a precursor or a large ligand, or was on Mo or a compound.", "In all 26 whole reactions that were checked against tabulated enthalpies (of metal halides, carbonyls and RuO₄), all four methods put the way from the gaseous precursor to the film too far uphill, by a mean 1.6 to 1.9 eV a molecule (47% to 57% of the mean size). Their spread doesn't show this error, and how it's shared among the steps is unknown.", "A random 75 early fragments were searched again, about three times as hard and from another seed. In rev-vdW-DF2 that found a state over 0.1 eV lower (3% of a mean formation energy) in 6 of them, by at most 0.8 eV. The larger ones among them had had about 50 to 65 starts on PET-MAD, where later ones have 112."], "first_starts_that_became_something_else_on_PET-MAD": {"IrO* + acac*": 3, "Ir(acac)* + O*": 1}, "formation_energy_eV": {"reaction": "Ir(solid) + 5 CH4(g) + 3 H2O(g) → IrO(acac)* + 9.5 H2(g)", "rev-vdW-DF2": 4.05, "r²SCAN+rVV10": 4.35, "optB88-vdW": 3.87, "RPBE": 6.65, "range": "2.78 eV, 59% of their mean size (0.48 eV without RPBE)", "signs": "agree"}, "in_rev-vdW-DF2": {"bonded": "Ir to 5 Ir; C to 1 Ir (×2); O to 1 Ir; O to 2 Ir", "bonds_to_the_slab_Å": {"Ir1–Ir(s)": [2.57, 2.58, 2.63, 2.65, 2.71], "C8–Ir(s)": [2.17], "C10–Ir(s)": [2.2], "O15–Ir(s)": [2.0], "O16–Ir(s)": [2.04, 2.05]}, "own_bonds_Å": {"C2–C6": 1.5, "Ir1–O7": 2.11, "C6–O7": 1.27, "C6–C8": 1.49, "C8–C10": 1.47, "C10–C11": 1.51, "C10–O15": 1.36, "Ir1–O16": 2.11}, "bader_charge_e": -0.88, "bader_charges_e": {"Ir1": 0.43, "C2": 0.0, "C6": 0.8, "O7": -1.09, "C8": -0.12, "C10": 0.52, "C11": 0.04, "O15": -0.97, "O16": -0.78}, "work_function_eV": {"clean": 5.53, "with_it": 4.85}, "d_band_centre_of_the_bonded_atoms_when_clean_eV": -2.05, "largest_move_of_a_slab_atom_Å": 0.16, "wavenumbers_cm-1": "61 81 94 101 118 124 145 150 169 210 219 246 296 305 311 327 381 429 493 527 543 582 596 756 824 868 963 974 996 1002 1118 1195 1209 1324 1338 1351 1386 1410 1416 1427 1433 2924 2929 2996 3008 3012 3033 3083", "poses_and_their_eV_above_it_on_the_structures_mesh": [["Ir to 5 Ir; C to 1 Ir (×2); O to 1 Ir; O to 2 Ir", 0.0], ["Ir to 5 Ir; C to 1 Ir (×2); O to 1 Ir; O to 2 Ir", 0.14], ["Ir to 5 Ir; C to 1 Ir (×2); O to 1 Ir (×2)", 0.23], ["Ir to 5 Ir; C to 1 Ir (×2); O to 1 Ir; O to 2 Ir", 0.32], ["Ir to 5 Ir; C to 1 Ir (×2); O to 1 Ir (×2)", 0.48], ["Ir to 5 Ir; O to 2 Ir", 0.54]], "structure_Å": "Ir1 0.00 0.00 0.75; C2 -1.48 3.54 2.85; H3 -1.47 4.62 2.69; H4 -2.41 3.09 2.50; H5 -1.40 3.35 3.94; C6 -0.31 2.85 2.20; O7 -0.45 1.59 2.06; C8 1.00 3.53 2.03; H9 1.81 2.90 2.41; C10 1.25 4.97 2.09; C11 2.45 5.53 2.81; H12 3.28 4.81 2.81; H13 2.17 5.76 3.85; H14 2.78 6.45 2.32; O15 0.22 5.86 1.98; O16 -1.25 -1.47 1.61; Ir(s) 1.14 -0.85 -1.38; Ir(s) -1.04 0.95 -1.41; Ir(s) 1.48 1.67 -0.67; Ir(s) -2.49 -0.85 0.11; Ir(s) -0.34 -2.52 0.10; Ir(s) 1.68 4.20 0.08; Ir(s) -0.36 6.01 0.07"}, "run_times": ["a search for a fragment's poses with the learned potential PET-MAD (88 atoms): 1,002 s on 16 vCPUs (Intel Xeon).", "relaxations with a learned potential, and not DFT (88 atoms): 30 s on one shared H100.", "rev-vdW-DF2 relaxation of a slab, 7 runs (72 to 88 atoms): 37 to 542 s each on 16 vCPUs (AMD EPYC, Intel Xeon).", "rev-vdW-DF2 single point on a slab, with a search for lower electronic states, 3 runs (72 to 88 atoms): 23 to 455 s each on 16 vCPUs (AMD EPYC, Intel Xeon).", "r²SCAN+rVV10 single point on a slab, with a search for lower electronic states, 2 runs (72 to 88 atoms): 120 to 213 s each on 16 vCPUs (AMD EPYC).", "optB88-vdW single point on a slab, with a search for lower electronic states, 2 runs (72 to 88 atoms): 48 to 63 s each on 16 vCPUs (AMD EPYC).", "RPBE single point on a slab, with a search for lower electronic states, 2 runs (72 to 88 atoms): 37 to 73 s each on 16 vCPUs (AMD EPYC, Intel Xeon).", "rev-vdW-DF2 force constants of an adsorbate by finite differences in the DFT code, 3 runs (88 atoms): 570 to 831 s each on 16 vCPUs (AMD EPYC, Intel Xeon)."]}